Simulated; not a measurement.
{"formula": "BiNbO4", "space_group": "Pnna", "property": "relaxed structure and formation energy", "method": {"name": "r²SCAN", "program": "dft", "known_error": "On oxides and halides in our tests, it missed measured formation enthalpies by 0.07 eV per atom and volumes by 1% on average. Its competing phases and elements may have used one too. Put on one zero, their energies agreed within 0.13 meV per atom in nine of ten, but about one magnetic run in fifty ended in another state."}, "notes": ["A learned potential took the relaxation's first steps, and DFT finished it. No distortion of lower symmetry was looked for, except any that an order of spins or orbitals brings, so the crystal may be unstable against one.", "The values with spin–orbit coupling rest on a further run, with no atom moved. All the others leave it out. In our tests on four compounds of Pb, formation energies lay 0.12 eV per atom below measured enthalpies on average without the coupling, and 0.03 below with it.", "The hull is built from a list of measured and predicted phases of these elements, in the same method. Most of those were relaxed by a learned potential and then loosely by DFT, which in a few left the potential's cell as it was.", "In our tests the cohesive energies of 22 transition metals missed by 0.4 eV per atom on average, and a compound carries its elements' errors in proportion.", "Without spin–orbit coupling, which lowers free atoms of Tl, Pb, Bi and Po, the cohesive energy is too high.", "A label such as O1 counts that element's sites, in the structure's order.", "The formation energy is relative to rhombohedral Bi, bcc Nb and O₂ molecules.", "With spin–orbit coupling a gap in r²SCAN is usually too narrow, so it needn't be nearer the real one than the gap without."], "values": {"formation_energy_eV_per_atom": -2.304, "energy_above_hull_meV_per_atom": 0, "cohesive_energy_eV_per_atom": 5.65, "band_gap_eV": 3.47, "gap_is_direct": false, "least_direct_gap_eV": 3.54, "density_g_per_cm3": 7.24, "volume_Å3_per_atom": 14.0, "magnetic_order": "none", "formation_energy_with_spin_orbit_eV_per_atom": -2.227, "band_gap_with_spin_orbit_eV": 3.24, "least_direct_gap_with_spin_orbit_eV": 3.32, "dimensions_of_bonding": 3, "is_polar": false, "nearest_neighbours_Å": {"Nb–O": 1.85, "Bi–O": 2.14}, "neighbours": {"Bi": "6 O (2 at 2.14, 2 at 2.32 and 2 at 2.74 Å)", "Nb": "6 O (2 at 1.85, 2 at 2.00 and 2 at 2.18 Å) [NbO₆ octahedron, uneven bonds, angles 79 to 101°]", "O1": "1 Nb at 2.00 Å and 2 Bi at 2.14 and 2.32 Å", "O2": "2 Nb at 1.85 and 2.18 Å (140° apart) and 1 Bi at 2.74 Å"}, "shortest_distances_of_other_pairs_Å": {"Bi–Bi": 3.6, "Bi–Nb": 3.72, "Nb–Nb": 3.8}, "lowest_mixture_of_other_formulas": [{"formula": "Bi4Nb2O11", "space_group": "P-1", "share_of_atoms": 0.708, "formation_energy_eV_per_atom": -2.01, "structure_is_by_analogy": true}, {"formula": "Nb2O5", "space_group": "C2/c", "share_of_atoms": 0.292, "formation_energy_eV_per_atom": -2.889, "structure_is_from": "the Materials Project"}], "energy_above_that_mixture_meV_per_atom": -38}, "measured": ["Measured at an unlisted temperature: a = 5.683 Å, b = 11.717 Å and c = 4.985 Å (Lee et al., Journal of Solid State Chemistry 174, 310, 2003; COD 1532718). The relaxed volume is 1.2% larger. In the measured cell, the relaxed fractional coordinates put every atom within 0.10 Å of its measured place.", "The measured optical gap is 3.08 eV, at an unstated temperature, by diffuse reflectance, on a polycrystal, taken here to be of the form with space group Pnna (Hossain et al., 2023).", "The measured static permittivity is 42, with 0.75 wt% of V₂O₅ added, by microwave dielectric measurement, on a polycrystal over 94% dense (Butee et al., Journal of Advanced Dielectrics, 2016).", "Measured on BiNbO4 (P-1): band gap 3.36 eV (powder, diffuse reflectance).", "Measured on BiNbO4 (phase not stated): density 7.297 g/cm³ (from XRD lattice parameters).", "Measured on NbBiO4 (P-1): optical gap 3.36 eV (at an unstated temperature, by diffuse reflectance, on a polycrystal).", "Measured: volume 13.83 Å³/atom (diffraction)."], "structure": {"cell": {"a": 5.71, "b": 11.728, "c": 5.016}, "sites": [["Bi", "4c", 0.25, 0, 0.2183], ["Nb", "4d", 0.6511, 0.25, 0.25], ["O", "8e", 0.0826, 0.0985, 0.914], ["O", "8e", 0.1429, 0.6943, 0.0041]], "relaxed_in": "r²SCAN", "before_relaxation": {"source": "a measured one from the Crystallography Open Database", "space_group": "Pnna", "cell": {"a": 5.683, "b": 11.717, "c": 4.985}, "sites": [["Bi", "4c", 0.25, 0, 0.2186], ["Nb", "4d", 0.6502, 0.25, 0.25], ["O", "8e", 0.083, 0.097, 0.907], ["O", "8e", 0.145, 0.686, 0.005]]}}, "notes_on_the_results": {"notes": ["Through its 6 O, Bi shares edges with 2 Bi and 2 Nb, and corners with 4 Nb. Through its 6 O, Nb shares edges with 2 Bi, and corners with 4 Bi and 4 Nb (Nb–O–Nb 140°).", "Another structure of this formula, a measured one (COD 1524671) in space group P-1, lies 8 meV per atom above the crystal.", "The relaxed crystal is itself among the listed phases, one from the Materials Project, and the Materials Project or the COD lists a sample in its space group.", "No moments survive from a start with parallel spins.", "The band gap is indirect, from Γ to a point near k = (0.23, 0, 0). At their nearest, the two edges' k-points lie 0.25 Å⁻¹ apart. The least direct gap lies at a point near k = (0.08, 0, 0). Here k is in the reciprocal axes of the conventional cell.", "Without spin–orbit coupling, a wide gap in r²SCAN of an oxide of Bi is typically within about 10% of the measured edge of absorption."]}, "run_times": {"relaxation_and_ground_state": ["r²SCAN single point, 2 runs (24 atoms): 8 s (18 k-points) and 75 s (24 k-points, spin-polarised) on 4 vCPUs (Intel Xeon).", "r²SCAN single point (24 atoms, 120 k-points): 12 s on 16 vCPUs (Intel Xeon).", "r²SCAN relaxation (24 atoms, 24 k-points, 7 steps): 15 s on 16 vCPUs (Intel Xeon).", "r²SCAN single point with band energies (24 atoms, 24 k-points, bands at 71 k-points): 8 s on 16 vCPUs (AMD EPYC).", "r²SCAN single point with band energies, 2 runs (24 atoms, 24 k-points): 63 s (bands at 16 k-points) and 67 s (bands at 19 k-points) on 4 vCPUs (Intel Xeon).", "r²SCAN+SOC single point with band energies, 2 runs (24 atoms, 18 k-points): 14 s (bands at 16 k-points) and 34 s (with a search for the band edges over many further k-points) on 16 vCPUs (AMD EPYC).", "Together these used 36 vCPU-minutes."]}}